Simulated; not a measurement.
{"formula": "TmAl3C3", "space_group": "P6_3/mmc", "property": "infrared spectrum", "method": {"name": "r²SCAN, from the harmonic vibrations at Γ and the Born charges", "program": "our DFT code", "known_error": "In our tests of r²SCAN on 200 measured infrared and Raman lines of 41 crystals, half of the frequencies were within 1.6% and nine in ten within 7%, soft ones worst, but no intensity was compared with a measurement; none of those tests used our PAW files with 4f in the core."}, "notes": ["By symmetry, the optical modes are 2A1g + 2E1g + 4E2g, seen in Raman spectra alone; 4A2u + 4E1u, seen in infrared spectra alone; and 4B1g + 3B2u + 3E2u, seen in neither.", "Only a few kinds of bond are examined in naming a mode's motion, so it may also stretch others.", "The lines are at their harmonic, transverse frequencies. Stability away from Γ wasn't calculated. Intensities are areas, averaged over directions and for a mole of the formula as it's written. A relative one has the largest as 100, and is null where symmetry forbids the line. Brackets give the direction of the field that is absorbed. Only the main shares of the kinetic energy are given.", "The remaining notes are on the crystal's structure and ground state.", "Tm is calculated as trivalent, with its 4f electrons held in the core, so their moment and levels are left out. Its PAW file is pslibrary's, regenerated with an added f projector that was set by agreement with VASP.", "Tm's empty 4f level may really lie below the conduction band, and narrow the gap."], "caution": "Some of these results are doubtful; see the notes after them.", "values": {"infrared_active_lines": 8, "strongest_line_cm-1": 534, "its_intensity_km_per_mol": 5623, "total_intensity_km_per_mol": 13340, "highest_polar_longitudinal_frequency_cm-1": 848, "lines": [{"frequency_cm-1": 52, "symmetry": "A2u (∥ c)", "relative_intensity": 46, "raman_active": false, "kinetic_energy": "Al 67%, C 33%"}, {"frequency_cm-1": 71, "symmetry": "E2u", "relative_intensity": null, "raman_active": false, "kinetic_energy": "Tm 92%"}, {"frequency_cm-1": 118, "symmetry": "B2u", "relative_intensity": null, "raman_active": false, "kinetic_energy": "Tm 86%"}, {"frequency_cm-1": 137, "symmetry": "E2g", "relative_intensity": null, "raman_active": true, "kinetic_energy": "Al 75%, C 25%"}, {"frequency_cm-1": 138, "symmetry": "E1u (⊥ c)", "relative_intensity": 5, "raman_active": false, "kinetic_energy": "Al 44%, Tm 40%, C 16%"}, {"frequency_cm-1": 186, "symmetry": "B1g", "relative_intensity": null, "raman_active": false, "kinetic_energy": "Al 86%"}, {"frequency_cm-1": 216, "symmetry": "E2u", "relative_intensity": null, "raman_active": false, "kinetic_energy": "Al 67%, C 25%"}, {"frequency_cm-1": 235, "symmetry": "E1g", "relative_intensity": null, "raman_active": true, "kinetic_energy": "Al 79%, C 21%"}, {"frequency_cm-1": 261, "symmetry": "A2u (∥ c)", "relative_intensity": 9, "raman_active": false, "kinetic_energy": "Tm 40%, Al 32%, C 28%"}, {"frequency_cm-1": 264, "symmetry": "E1u (⊥ c)", "relative_intensity": 3, "raman_active": false, "kinetic_energy": "Al 71%, C 27%"}, {"frequency_cm-1": 273, "symmetry": "E2g", "relative_intensity": null, "raman_active": true, "kinetic_energy": "Al 76%, C 24%"}, {"frequency_cm-1": 331, "symmetry": "B1g", "relative_intensity": null, "raman_active": false, "kinetic_energy": "Al 80%, C 20%"}, {"frequency_cm-1": 386, "symmetry": "A1g", "relative_intensity": null, "raman_active": true, "kinetic_energy": "Al 68%, C 32%"}, {"frequency_cm-1": 404, "symmetry": "B2u", "relative_intensity": null, "raman_active": false, "kinetic_energy": "Al 58%, C 28%"}, {"frequency_cm-1": 507, "symmetry": "A2u (∥ c)", "relative_intensity": 27, "raman_active": false, "kinetic_energy": "Al 62%, C 37%"}, {"frequency_cm-1": 534, "symmetry": "E1u (⊥ c)", "relative_intensity": 100, "raman_active": false, "kinetic_energy": "C 72%, Al 28%", "motion": "stretches Al–C"}, {"frequency_cm-1": 535, "symmetry": "E2u", "relative_intensity": null, "raman_active": false, "kinetic_energy": "C 72%, Al 28%", "motion": "stretches Al–C"}, {"frequency_cm-1": 566, "symmetry": "E2g", "relative_intensity": null, "raman_active": true, "kinetic_energy": "C 79%, Al 21%", "motion": "stretches Al–C"}, {"frequency_cm-1": 567, "symmetry": "E1g", "relative_intensity": null, "raman_active": true, "kinetic_energy": "C 79%, Al 21%", "motion": "stretches Al–C"}, {"frequency_cm-1": 613, "symmetry": "B1g", "relative_intensity": null, "raman_active": false, "kinetic_energy": "C 84%, Al 16%"}, {"frequency_cm-1": 635, "symmetry": "B2u", "relative_intensity": null, "raman_active": false, "kinetic_energy": "C 66%, Al 34%"}, {"frequency_cm-1": 636, "symmetry": "A1g", "relative_intensity": null, "raman_active": true, "kinetic_energy": "C 68%, Al 32%"}, {"frequency_cm-1": 741, "symmetry": "E1u (⊥ c)", "relative_intensity": 29, "raman_active": false, "kinetic_energy": "C 72%, Al 28%", "motion": "stretches Al–C"}, {"frequency_cm-1": 741, "symmetry": "E2g", "relative_intensity": null, "raman_active": true, "kinetic_energy": "C 72%, Al 28%", "motion": "stretches Al–C"}, {"frequency_cm-1": 783, "symmetry": "A2u (∥ c)", "relative_intensity": 19, "raman_active": false, "kinetic_energy": "C 89%", "motion": "stretches Al–C"}, {"frequency_cm-1": 849, "symmetry": "B1g", "relative_intensity": null, "raman_active": false, "kinetic_energy": "C 82%, Al 18%", "motion": "stretches Al–C"}]}, "structure": {"cell": {"a": 3.398, "c": 17.126}, "sites": [["Tm", "2a", 0, 0, 0], ["Al", "2c", "1/3", "2/3", 0.25], ["Al", "4f", "1/3", "2/3", 0.6329], ["C", "2d", "1/3", "2/3", 0.75], ["C", "4f", "1/3", "2/3", 0.0913]], "relaxed_in": "r²SCAN", "starting_structure": "a calculated one from the Materials Project"}, "ground_state": {"method": "r²SCAN", "program": "our DFT code", "energy_above_hull_meV_per_atom": 0, "magnetic_order_without_4f_moments": "none"}, "notes_on_the_results": {"notes": ["The Born charges, as means over directions and each element's atoms, are 3.93 for Tm, 2.51 for Al and −3.82 for C. A line's dipole needn't follow from the mean Born charges, since their principal values run from 2.15 to 3.95 for Al and from −4.57 to −2.67 for C.", "The polar mode at 52 cm⁻¹ is so soft that a small error in the forces would move it far.", "The remaining notes are on the crystal's structure and ground state.", "In r²SCAN, a gap as narrow as this crystal's is often half the real one, or less."]}, "run_times": {"this_property": ["Our DFT code, r²SCAN DFPT Γ-point phonons, permittivity and Born charges with their ground state (14 atoms, 162 k-points, 1,024-point k-mesh for the field's response in a reduced basis, 1,296-point k-mesh for the sum of the electric susceptibility): 2.5 min on 16 vCPUs (AMD EPYC).", "Our DFT code, r²SCAN DFPT Γ-point phonons with their ground state (14 atoms, 675 k-points): 2.9 min on 16 vCPUs (AMD EPYC).", "Together these used 87 vCPU-minutes."]}}